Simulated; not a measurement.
{"reaction": "TaF4(NiPr2) → TaHF4 + iPrN=CMe2", "what": "β-Hydride elimination from NiPr2 in (diisopropylamido)tetrafluorotantalum, in the gas", "ligands": {"NiPr2": "diisopropylamido"}, "about": "Each species is calculated as one uncharged molecule in vacuum, in its lowest form found, whatever its form in a real solid, liquid or vapour. Molecules are chosen to fill series, and some have never been made.", "series": ["β-Hydride elimination from X in TaF4X, in the gas"], "method": {"program": "The DFT code, in Gaussian basis sets, with all electrons and scalar relativity (X2C).", "structures": "Shapes, conformers and spins were searched with the learned potential OrbMol-v2. The lowest few of each spin were then relaxed in PBE0-D3(BJ), which also gave the harmonic vibrations. That used x2c-TZVPPall on C and H, and the energies' basis on other atoms.", "energies": "Single points on those structures, each with a search for lower electronic states, in x2c-TZVPPall (quadruple zeta from K on) with added diffuse functions, and with no counterpoise correction. Open shells are unrestricted, and so is a singlet where that lowers it. Each species has the spin that is lowest in ωB97M-V, which is the main method. ωB97M(2) is a double hybrid.", "CCSD(T)": "On restricted Hartree–Fock orbitals, in x2c-TZVPPall, plus MP2's change on going to x2c-QZVPPall with added diffuse functions. Hf to Hg instead have cc-pwCVTZ-PP and cc-pwCVQZ-PP, with core potentials. The valence is correlated, with any shells just under it, and the rest is frozen. It isn't extrapolated to a complete basis.", "thermal_terms": "An ideal gas at 1 bar, of rigid rotors with PBE0-D3(BJ)'s unscaled harmonic vibrations. The entropy of modes under about 100 cm⁻¹ is damped by Grimme's formula. Only one conformer counts, so entropies and free energies of floppy molecules are rough. All the methods share these terms, and the spin–orbit shift.", "charges_and_bond_orders": "Intrinsic charges and spin populations come from the DFT code's own form of intrinsic atomic orbitals, and bond orders are Wiberg–Mayer indices in similar orbitals.", "spin_orbit_coupling": "Its shift is that of self-consistent two-component PBE0, in a triple-zeta basis with spin–orbit core potentials on heavy atoms. A light degenerate radical has its first-order lowering instead, and a free F, Cl or Br atom has its hydride's shift plus that lowering (an atom's from the DFT code's built-in PBE atom)."}, "check_against_measurements": "This kind of step is unchecked, as the check had no such case. On 16 measured enthalpies of reductive elimination (of H2, CH4, SiH4 or a halogen, mostly from groups 13 and 14), ωB97M-V is off by a mean of 11 kJ/mol (3.7%), and passes the marks that were set beforehand.", "check_of_the_search": "Of 139 random reactions that were searched again, with 2.5 times the effort and other random starts, 0 of 263 species and 2 of 32 saddles came out over 4 kJ/mol lower. The largest fall in a barrier was 41 kJ/mol (13%). The reaction enthalpies moved by a mean of 0.1 kJ/mol (0.04%). That leaves out 1 whose repeat hadn't ended.", "products_less_reactants": {"enthalpy_at_298_K_kJ_per_mol": {"ωB97M-V": 193.0, "PBE0-D3(BJ)": 198.1, "r²SCAN-D4": 194.8, "ωB97M(2)": 202.7, "CCSD(T)": 201.5}, "agreement": "The 5 values agree on its sign. They span 10 kJ/mol, or 5% of ωB97M-V's.", "its_parts_kJ_per_mol": {"ωB97M-V electronic energy": 210.7, "spin–orbit shift": -0.1, "PBE0-D3(BJ) zero-point energy": -18.7, "heating to 298 K": 1.1}, "PBE0-D3(BJ)_entropy_at_298_K_J_per_mol_K": 193, "ωB97M-V_Gibbs_energy_at_1_bar_kJ_per_mol": {"298 K": 135, "500 K": 95, "700 K": 55}, "D3(BJ)_dispersion's_part_of_PBE0's_value_kJ_per_mol": 23.8}, "barrier": {"path": "One step, in the reactant's spin, in which a hydrogen moves from the ligand's β carbon to the centre, through a four-membered ring. No other mechanism was searched, and one may be faster.", "search": "It's the lowest found in 24 tries with the learned potential OrbMol-v2, refined in PBE0-D3(BJ). Only the potential's own saddle, which lies close by, was followed downhill to both sides.", "check_against_measurements": "This reaction counts as unchecked, as the check had too few cases like it. A check on 9 measured activation energies (of β-hydride elimination from alkyls of B, Al and Ga, and of the decay of SiH4, Si2H6 and GeH4) missed its marks, as only 5 gave a saddle in PBE0. With ωB97M-V added for such saddles, 9 of the same cases give one, and ωB97M-V is off by a mean of 10 kJ/mol (6.3%), and most on Si2H6, whose saddle lies under its products. Its changes between like molecules are 83% off, and too few are clear for a verdict.", "notes": ["In enthalpy the saddle lies below the separate products, so parting those takes more than this barrier."], "from_the_separate_reactants_to_the_saddle_without_tunnelling": {"enthalpy_at_298_K_kJ_per_mol": {"ωB97M-V": 164.8, "PBE0-D3(BJ)": 174.9, "r²SCAN-D4": 164.8, "ωB97M(2)": 169.6, "CCSD(T)": 171.7}, "agreement": "The 5 values agree on its sign. They span 10 kJ/mol, or 6% of ωB97M-V's.", "its_parts_kJ_per_mol": {"ωB97M-V electronic energy": 179.6, "spin–orbit shift": 0.6, "PBE0-D3(BJ) zero-point energy": -13.9, "heating to 298 K": -1.4}, "PBE0-D3(BJ)_entropy_at_298_K_J_per_mol_K": -12, "ωB97M-V_Gibbs_energy_at_1_bar_kJ_per_mol": {"298 K": 168, "500 K": 169, "700 K": 170}, "D3(BJ)_dispersion's_part_of_PBE0's_value_kJ_per_mol": 0.2}, "saddle_in_PBE0-D3(BJ)": {"imaginary_wavenumber_cm⁻¹": 221, "breaking": [{"bond": "C–H", "length_Å": 1.913, "order": 0.16}, {"bond": "Ta–N", "length_Å": 2.248, "order": 0.46}], "forming": [{"bond": "Ta–H", "length_Å": 1.834, "order": 0.57}], "moving_hydrogen's_intrinsic_charge_e": -0.27, "centre's_intrinsic_charge_e": 2.03, "atoms_Å": "Ta 0.000 0.000 0.000; F -1.009 -1.532 0.420; F 1.217 0.141 1.396; F 1.335 -0.820 -1.050; F -1.188 1.169 0.863; C -2.060 -0.939 -3.964; C -0.970 -1.078 -2.907; C -1.058 -2.458 -2.285; N -1.165 0.011 -1.922; C -0.810 1.234 -2.274; C -1.607 2.393 -1.768; C 0.078 1.546 -3.440; H -1.929 -1.698 -4.736; H -3.040 -1.080 -3.504; H -2.054 0.038 -4.449; H 0.012 -0.983 -3.382; H -1.986 -2.573 -1.724; H -0.224 -2.675 -1.623; H -1.047 -3.199 -3.086; H 0.496 1.515 -0.906; H -2.299 2.645 -2.581; H -0.986 3.265 -1.572; H -2.192 2.138 -0.890; H 0.885 0.825 -3.546; H -0.511 1.542 -4.360; H 0.499 2.543 -3.321"}}, "rates": {"method": "Transition-state theory for this one path, with no tunnelling or recrossing. It's capped where the step or its reverse would outrun the collisions of hard spheres 5 Å across. It's the forward rate alone, in the high-pressure limit, so a small molecule at a reactor's pressure can be far slower, and a surface far faster. The rates aren't checked against measurements, and an error of 10 kJ/mol changes one 8-fold at 300 °C. The methods share their entropies, whose error can be tenfold too, and isn't in the spread.", "200 °C": {"log10_of_the_rate_per_s": {"ωB97M-V": -5.7, "PBE0-D3(BJ)": -6.8, "r²SCAN-D4": -5.7, "ωB97M(2)": -6.2, "CCSD(T)": -6.5}, "spread_across_methods_in_powers_of_ten": 1.1, "in_ωB97M-V": {"set_by": "the saddle", "ΔH_kJ_per_mol": 165, "log10_of_the_prefactor_of_exp(−ΔH/RT)_per_s": 12.5}}, "300 °C": {"log10_of_the_rate_per_s": {"ωB97M-V": -2.4, "PBE0-D3(BJ)": -3.3, "r²SCAN-D4": -2.4, "ωB97M(2)": -2.8, "CCSD(T)": -3.0}, "spread_across_methods_in_powers_of_ten": 0.9, "in_ωB97M-V": {"set_by": "the saddle", "ΔH_kJ_per_mol": 164, "log10_of_the_prefactor_of_exp(−ΔH/RT)_per_s": 12.6}}, "400 °C": {"log10_of_the_rate_per_s": {"ωB97M-V": -0.1, "PBE0-D3(BJ)": -0.8, "r²SCAN-D4": -0.1, "ωB97M(2)": -0.4, "CCSD(T)": -0.6}, "spread_across_methods_in_powers_of_ten": 0.8, "in_ωB97M-V": {"set_by": "the saddle", "ΔH_kJ_per_mol": 164, "log10_of_the_prefactor_of_exp(−ΔH/RT)_per_s": 12.7}}}, "species": [{"species": "TaF4(NiPr2)", "name": "(diisopropylamido)tetrafluorotantalum", "formula": "C6H14F4NTa", "spin": "singlet", "starts_relaxed": {"by the learned potential": 32, "by DFT, until clearly higher": 2}, "in_PBE0-D3(BJ)": {"bonds_to_the_centre": [{"ligand": "F", "count": 2, "distances_Å": {"Ta–F": 1.874}, "bond_order": 0.79, "relaxed_force_constant_N_per_m": 386, "ligand's_intrinsic_charge_e": -0.48}, {"ligand": "F", "count": 2, "distances_Å": {"Ta–F": 1.885}, "bond_order": 0.77, "relaxed_force_constant_N_per_m": 374, "ligand's_intrinsic_charge_e": -0.49}, {"ligand": "NiPr2", "count": 1, "distances_Å": {"Ta–N": 1.914}, "bond_order": 1.18, "relaxed_force_constant_N_per_m": 438, "ligand's_intrinsic_charge_e": -0.1}], "angles_degrees": {"F–Ta–F": [85, 86, 87, 88, 141, 158], "F–Ta–N": [101, 108, 111]}, "centre's_charge_e": {"intrinsic": 2.06, "Bader": 3.09}, "dipole_moment_D": 4.95, "highest_filled_level_eV": -7.76, "orbital_gap_eV": 6.15, "zero_point_energy_kJ_per_mol": 536.5, "entropy_at_298_K_J_per_mol_K": 534, "strongest_harmonic_infrared_bands_[cm⁻¹,km/mol]": [[634, 208], [658, 181], [690, 110], [981, 58], [1202, 76]], "atoms_Å": "Ta 0.000 0.000 0.000; F -1.351 -1.050 0.765; F 1.647 0.786 0.430; F 0.917 -1.632 -0.219; F -0.789 1.467 0.892; C -1.934 -1.415 -2.436; C -0.834 -0.479 -2.906; C 0.341 -1.253 -3.483; N -0.404 0.423 -1.823; C -0.270 1.863 -2.137; C -1.631 2.502 -2.362; C 0.697 2.116 -3.282; H -2.290 -2.019 -3.272; H -1.570 -2.102 -1.668; H -2.778 -0.860 -2.025; H -1.251 0.161 -3.688; H 0.775 -1.909 -2.727; H 1.123 -0.586 -3.844; H 0.006 -1.871 -4.319; H 0.163 2.337 -1.247; H -2.132 2.079 -3.235; H -1.517 3.574 -2.532; H -2.270 2.359 -1.490; H 1.675 1.682 -3.071; H 0.326 1.703 -4.221; H 0.823 3.191 -3.420"}}, {"species": "TaHF4", "name": "tetrafluorohydridotantalum", "formula": "HF4Ta", "spin": "singlet", "starts_relaxed": {"by the learned potential": 16, "by DFT, until clearly higher": 3}, "in_PBE0-D3(BJ)": {"bonds_to_the_centre": [{"ligand": "H", "count": 1, "distances_Å": {"Ta–H": 1.739}, "bond_order": 0.87, "relaxed_force_constant_N_per_m": 226, "ligand's_intrinsic_charge_e": -0.2}, {"ligand": "F", "count": 2, "distances_Å": {"Ta–F": 1.866}, "bond_order": 0.83, "relaxed_force_constant_N_per_m": 464, "ligand's_intrinsic_charge_e": -0.46}, {"ligand": "F", "count": 2, "distances_Å": {"Ta–F": 1.841}, "bond_order": 0.87, "relaxed_force_constant_N_per_m": 496, "ligand's_intrinsic_charge_e": -0.44}], "angles_degrees": {"F–Ta–F": [93, 126, 166], "F–Ta–H": [83, 117]}, "centre's_charge_e": {"intrinsic": 2.01, "Bader": 3.01}, "dipole_moment_D": 0.17, "highest_filled_level_eV": -10.06, "orbital_gap_eV": 7.68, "zero_point_energy_kJ_per_mol": 43.2, "entropy_at_298_K_J_per_mol_K": 340, "strongest_harmonic_infrared_bands_[cm⁻¹,km/mol]": [[223, 20], [669, 298], [733, 31], [757, 193], [1976, 124]], "atoms_Å": "Ta 0.000 0.000 0.000; H -0.518 0.851 -1.426; F -0.108 1.696 0.771; F -1.320 -0.689 1.082; F 1.815 -0.125 0.281; F -0.030 -1.471 -1.148"}}, {"species": "iPrN=CMe2", "name": "N-isopropyl-2-propanimine", "formula": "C6H13N", "smiles": "CC(C)=NC(C)C", "spin": "singlet"}], "run_times": ["search over shapes, conformers and spins, with the learned potential OrbMol-v2, 3 runs (6 to 26 atoms): 14 to 350 s each on 4 vCPUs (AMD EPYC).", "PBE0-D3(BJ) relaxations and vibrations, in the DFT code (26 atoms): 480 s on 16 vCPUs (AMD EPYC).", "single points in four functionals, with PBE0's charges and bond orders, in the DFT code, 2 runs (26 atoms): 150 to 194 s each on 16 vCPUs (AMD EPYC).", "PBE0-D3(BJ) relaxations and vibrations, in the DFT code (6 atoms): 268 s on 4 vCPUs (AMD EPYC).", "single points in four functionals, with PBE0's charges and bond orders, in the DFT code (6 atoms): 64 s on 4 vCPUs (AMD EPYC).", "PBE0-D3(BJ) relaxations and vibrations, in the DFT code (20 atoms): 37 s on 8 vCPUs (AMD EPYC).", "single points in four functionals, with PBE0's charges and bond orders, in the DFT code (20 atoms): 65 s on 8 vCPUs (AMD EPYC).", "PBE0 single points without and with spin–orbit coupling, in the DFT code, 2 runs (26 atoms): 29 to 32 s each on 8 vCPUs (AMD EPYC).", "CCSD(T) in a triple-zeta basis, and MP2 in a quadruple-zeta one, in the DFT code, 2 runs (26 atoms): 61 s each on one H200.", "PBE0 single points without and with spin–orbit coupling, in the DFT code, 2 runs (6 to 20 atoms): 9 to 14 s each on 4 vCPUs (AMD EPYC).", "CCSD(T) in a triple-zeta basis, and MP2 in a quadruple-zeta one, in the DFT code (6 atoms): 41 s on 8 vCPUs (AMD EPYC).", "CCSD(T) in a triple-zeta basis, and MP2 in a quadruple-zeta one, in the DFT code (20 atoms): 142 s on 16 vCPUs (AMD EPYC).", "search for the saddle point, with the learned potential OrbMol-v2 (26 atoms): 744 s on 4 vCPUs (AMD EPYC).", "PBE0-D3(BJ) saddle search and vibrations, in the DFT code (26 atoms): 255 s on 16 vCPUs (AMD EPYC)."]}